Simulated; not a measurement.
{"formula": "Cs2H2P2O7", "space_group": "C2/c", "property": "refractive index and optical absorption", "method": {"name": "r²SCAN by independent particles, moved to HSE06's gap, without excitons, local fields, phonons or spin–orbit coupling", "program": "dft", "known_error": "In our tests on 54 crystals with direct gaps over 1.2 eV, it missed the refractive index measured below the gap by 3% on average, while Abbe numbers were about a quarter too high, and absorption near the edge was often only half the measured."}, "notes": ["The onsets share the error of HSE06's gap. In our tests on 19 crystals other than halides to which it gave over 6 eV, HSE06 missed the measured gap, mostly an edge of absorption, by 0.65 eV on average, and was usually too narrow.", "The remaining notes are on the crystal's structure and ground state.", "The gap in r²SCAN is typically 20 to 30% too narrow, by our tests."], "structure": {"cell": {"a": 8.013, "b": 9.005, "c": 11.486, "beta": 90.51}, "sites": [["Cs", "8f", 0.0052, 0.228, 0.0217], ["H", "8f", 0.1919, 0.1986, 0.7382], ["P", "8f", 0.184, 0.4858, 0.7376], ["O", "4e", 0, 0.439, 0.25], ["O", "8f", 0.1872, 0.3426, 0.8054], ["O", "8f", 0.2054, 0.1012, 0.6933], ["O", "8f", 0.2243, 0.4809, 0.611]], "relaxed_in": "r²SCAN", "starting_structure": "a measured one from the Crystallography Open Database"}, "values": {"refractive_index_at_long_wavelengths": 1.56, "electronic_permittivity": 2.43, "refractive_index_at_589_nm": 1.57, "refractive_index_at_589_nm_by_polarisation": {"at 11° from a": 1.55, "at 11° from c": 1.57, "along b": 1.58}, "birefringence_at_long_wavelengths": 0.031, "birefringence_at_589_nm": 0.032, "abbe_number": 79, "onset_of_direct_absorption_at_1_per_μm_eV": 8.1, "onset_above_band_gap_eV": 1.04, "onset_of_direct_absorption_at_10_per_μm_eV": 8.76, "direct_absorption_at_589_nm_per_μm": 0, "efficiency_of_an_ideal_solar_cell_0.5_μm_thick_by_direct_absorption_percent": 0.0}, "ground_state": {"method": "r²SCAN", "program": "dft", "energy_above_hull_meV_per_atom": 0, "magnetic_order": "none"}, "notes_on_the_results": {"notes": ["Every transition is moved up by 1.06 eV, which makes the least direct gap 7.06 eV, as in HSE06. That is also its band gap.", "The transition across r²SCAN's least direct gap, at Γ, is forbidden or nearly so: its Kane energy 2|p|²/m is under 0.01 eV. The first transition at that point whose mean Kane energy is 1 eV or more lies 1.38 eV higher.", "Direct absorption that is under 1 per μm, but can still matter in a thick piece, begins at the least direct gap of 7.06 eV.", "Some polarisation reaches 1 per μm at 7.91 eV, and at 8.21 eV all of them do, a spread of 0.30 eV. The first polarisation lies at 22° from a and the last along b, 90° apart."]}, "run_times": {"this_property": ["HSE06 single point with band energies (26 atoms, 16 k-points, bands at 4 k-points): 31 s on 16 vCPUs (AMD EPYC).", "r²SCAN single point with independent-particle optics, 2 runs (26 atoms, 42 k-points): 50 s (1 k-point for the optics, 58 empty bands) and 11 min (91 empty bands) on 4 vCPUs.", "Together these used 54 vCPU-minutes."]}}